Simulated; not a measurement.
{"material": "In₀.₁₈₇₅Al₀.₈₁₂₅N/In₀.₁₈₇₅Ga₀.₈₁₂₅N on GaN(10−10)", "family": "junctions of wurtzite nitrides and oxides", "design": {"substrate": "GaN", "face": "10-10", "first": "In0.1875Al0.8125N", "second": "In0.1875Ga0.8125N"}, "junction": "In₀.₁₈₇₅Al₀.₈₁₂₅N/In₀.₁₈₇₅Ga₀.₈₁₂₅N on GaN(10−10)", "substrate": "GaN", "face": "10-10", "method": "VASP 6.6.1, with our DFT code for larger cells. Each layer is strained to the substrate's lattice and relaxed in r²SCAN+rVV10. Its band edges are HSE06's, plus the shift that spin–orbit coupling gives the valence edge in r²SCAN. A superlattice of the two, relaxed in r²SCAN, lines them up. An alloy's conduction edge is the centre of its lowest unfolded valley. For both layers, our DFT code then relaxed the small cell and several random ones of 256 atoms in r²SCAN+rVV10, under the same strain, and calculated their levels in HSE06. The random cells' mean edges take the place of the small cell's. They are lined up with that cell by the mean potential at their atoms. The two programs' energies are matched at the small cell's highest filled and lowest empty levels, and our DFT code's unfolded weights are scaled to match VASP's in the small cell. The superlattice, the spin–orbit shift and the structures that are shown are the small cell's.", "check_against_measurements": {"summary": "Against ten measured wurtzite junctions, all with GaN or ZnO as one side, changes in the barrier for holes were worse than predicting none. That comes from ScAlN on GaN, which missed a second-hand value (Jin et al., 2020, as quoted by Lonergan et al., 2026) by 0.79 eV. Our DFT code gives the same barrier within 0.01, and the cause is unchecked. Scandium was left out of these rules after that was seen. The other nine missed by 0.07 on average, where their measured barriers average only 0.11 and none is over 0.25, so they miss the bar too. Of four barriers for electrons, two came out at about half the measured value, and one at over twice it. Larger barriers are unchecked, and the gaps weren't scored.", "properties": {"barrier for electrons": {"bar": "missed, with only four measured junctions against the six needed, which were 0.18 eV off on barriers that average 0.33", "least_change_taken_as_resolved": "0.35 eV"}, "barrier for holes": {"bar": "missed, with an error in a change of 0.25 eV, or 0.09 without one junction with scandium, where predicting no change has 0.17 and the bar is half of that", "least_change_taken_as_resolved": "0.35 eV"}}, "failed": {"barrier for holes, counting one junction with scandium, which was then left out of the family": "an error in a change of 0.25 eV, against a bar of 0.09 and 0.17 for predicting no change"}}, "limits": "The atoms are at rest and the interfaces abrupt. Each layer is taken as coherent and uniform, whether or not it could be grown so. This method's gaps are mostly too small, by up to about 0.3 eV in cubic III–V compounds, 0.5 in cubic II–VI ones and 0.9 in ZnO, so it can close a narrow gap that is really open. In both layers, the small cell lines indium up in a chain, which tends to lift and split its top valence levels. That is why the edges are from larger cells. The splitting and the structures that are shown, the superlattice's too, have the chain, and aren't the random alloy's. The random cells' standard errors are only from the scatter between them, and their edges aren't known to have converged with their size. In the first layer, the highest level of some random cells is a tail state with little of Γ's weight, and their band itself lies lower. The check against measurements was made without the larger cells, so it doesn't test that step.", "definition": "A barrier is the step in energy that a carrier meets in passing from the first layer into the second, as the mean of the superlattice's two interfaces. For electrons it is the second layer's conduction edge less the first's, and for holes the first layer's valence edge less the second's.", "barriers_eV": {"HSE06": {"electrons": -0.679, "holes": -0.54}, "HSE06 with spin–orbit coupling": {"electrons": -0.679, "holes": -0.539}}, "alignment_as_calculated": "of type I, with both carriers in the second layer", "first_layer": {"material": "In0.1875Al0.8125N", "cell": "one special quasirandom structure of 32 atoms, and 12 random cells of 256 for its edges", "unstrained_a_by_Vegards_law_A": 3.184, "mean_strain_in_plane_percent": 0.66, "strain_along_growth_axis_percent": -0.38, "mean_tensile_stress_in_plane_GPa": 2.2, "mean_bond_lengths_A": {"Al–N": 1.912, "In–N": 2.106}, "band_gap_eV": {"HSE06": 3.8, "HSE06 with spin–orbit coupling": 3.803}, "standard_errors_of_the_random_cells_mean_eV": {"valence_edge": 0.019, "conduction_edge": 0.006, "gap": 0.023}, "small_cells_HSE06_valleys_above_its_own_conduction_edge_eV": {"Γ": [0.0], "U": [1.66, 1.72, 1.66], "K": [2.1], "M": [2.5, 2.56, 2.5]}, "small_cells_r2SCAN_splitting_of_top_two_valence_bands_by_strain_and_its_low_symmetry_eV": 0.304, "small_cells_own_highest_level_above_the_valence_edge_eV": 0.227, "structure_before_relaxing": {"cell_A": [[10.362, 0.0, 0.0], [0.0, 6.364, 0.0], [0.0, -3.182, 5.493]], "symbols": ["In", "N", "Al", "N", "Al", "N", "Al", "N", "In", "N", "Al", "N", "Al", "N", "In", "N", "Al", "N", "Al", "N", "Al", "N", "Al", "N", "Al", "N", "Al", "N", "Al", "N", "Al", "N"], "positions_A": [[1.295, 0.0, 1.831], [3.238, 0.0, 1.831], [3.886, 1.591, 0.916], [0.648, 1.591, 0.916], [1.295, -1.591, 4.578], [3.238, -1.591, 4.578], [3.886, 0.0, 3.662], [0.648, 0.0, 3.662], [1.295, 3.182, 1.831], [3.238, 3.182, 1.831], [3.886, 4.773, 0.916], [0.648, 4.773, 0.916], [1.295, 1.591, 4.578], [3.238, 1.591, 4.578], [3.886, 3.182, 3.662], [0.648, 3.182, 3.662], [6.476, 0.0, 1.831], [8.419, 0.0, 1.831], [9.067, 1.591, 0.916], [5.829, 1.591, 0.916], [6.476, -1.591, 4.578], [8.419, -1.591, 4.578], [9.067, 0.0, 3.662], [5.829, 0.0, 3.662], [6.476, 3.182, 1.831], [8.419, 3.182, 1.831], [9.067, 4.773, 0.916], [5.829, 4.773, 0.916], [6.476, 1.591, 4.578], [8.419, 1.591, 4.578], [9.067, 3.182, 3.662], [5.829, 3.182, 3.662]]}, "structure_after_relaxing": {"cell_A": [[10.362, 0.0, 0.0], [0.0, 6.364, 0.0], [0.0, -3.182, 5.494]], "symbols": ["In", "N", "Al", "N", "Al", "N", "Al", "N", "In", "N", "Al", "N", "Al", "N", "In", "N", "Al", "N", "Al", "N", "Al", "N", "Al", "N", "Al", "N", "Al", "N", "Al", "N", "Al", "N"], "positions_A": [[1.328, -0.0, 1.825], [3.49, -0.0, 1.828], [3.978, 1.603, 0.889], [0.466, 1.575, 0.777], [1.21, -1.573, 4.594], [3.155, -1.462, 4.664], [3.906, 0.0, 3.705], [0.558, 0.0, 3.787], [1.275, 3.182, 1.809], [3.412, 3.182, 1.688], [3.978, 4.761, 0.889], [0.467, 4.789, 0.777], [1.21, 1.573, 4.594], [3.155, 1.462, 4.664], [3.928, 3.182, 3.711], [0.587, 3.182, 3.804], [6.457, 0.0, 1.836], [8.383, -0.0, 1.844], [8.971, 1.584, 0.902], [5.898, 1.594, 0.894], [6.527, -1.576, 4.572], [8.409, -1.579, 4.567], [9.015, 0.0, 3.674], [5.844, 0.0, 3.684], [6.52, 3.182, 1.812], [8.43, 3.182, 1.83], [8.971, 4.78, 0.902], [5.898, 4.77, 0.894], [6.527, 1.576, 4.572], [8.409, 1.579, 4.567], [9.007, 3.182, 3.682], [6.061, 3.182, 3.664]]}}, "second_layer": {"material": "In0.1875Ga0.8125N", "cell": "one special quasirandom structure of 32 atoms, and 6 random cells of 256 for its edges", "unstrained_a_by_Vegards_law_A": 3.25, "mean_strain_in_plane_percent": -1.99, "strain_along_growth_axis_percent": 1.54, "mean_tensile_stress_in_plane_GPa": -7.5, "mean_bond_lengths_A": {"Ga–N": 1.946, "In–N": 2.093}, "band_gap_eV": {"HSE06": 2.581, "HSE06 with spin–orbit coupling": 2.585}, "standard_errors_of_the_random_cells_mean_eV": {"valence_edge": 0.005, "conduction_edge": 0.003, "gap": 0.007}, "small_cells_HSE06_valleys_above_its_own_conduction_edge_eV": {"Γ": [0.0], "U": [2.44, 2.61, 2.44], "M": [3.14, 3.75, 3.14], "K": [3.59]}, "small_cells_r2SCAN_splitting_of_top_two_valence_bands_by_strain_and_its_low_symmetry_eV": 0.2, "small_cells_own_highest_level_above_the_valence_edge_eV": 0.087, "structure_before_relaxing": {"cell_A": [[10.362, 0.0, 0.0], [0.0, 6.364, 0.0], [0.0, -3.182, 5.698]], "symbols": ["In", "N", "Ga", "N", "Ga", "N", "Ga", "N", "In", "N", "Ga", "N", "Ga", "N", "In", "N", "Ga", "N", "Ga", "N", "Ga", "N", "Ga", "N", "Ga", "N", "Ga", "N", "Ga", "N", "Ga", "N"], "positions_A": [[1.295, 0.0, 1.899], [3.238, 0.0, 1.899], [3.886, 1.591, 0.95], [0.648, 1.591, 0.95], [1.295, -1.591, 4.748], [3.238, -1.591, 4.748], [3.886, 0.0, 3.798], [0.648, 0.0, 3.798], [1.295, 3.182, 1.899], [3.238, 3.182, 1.899], [3.886, 4.773, 0.95], [0.648, 4.773, 0.95], [1.295, 1.591, 4.748], [3.238, 1.591, 4.748], [3.886, 3.182, 3.798], [0.648, 3.182, 3.798], [6.476, 0.0, 1.899], [8.419, 0.0, 1.899], [9.067, 1.591, 0.95], [5.829, 1.591, 0.95], [6.476, -1.591, 4.748], [8.419, -1.591, 4.748], [9.067, 0.0, 3.798], [5.829, 0.0, 3.798], [6.476, 3.182, 1.899], [8.419, 3.182, 1.899], [9.067, 4.773, 0.95], [5.829, 4.773, 0.95], [6.476, 1.591, 4.748], [8.419, 1.591, 4.748], [9.067, 3.182, 3.798], [5.829, 3.182, 3.798]]}, "structure_after_relaxing": {"cell_A": [[10.362, 0.0, 0.0], [0.0, 6.364, 0.0], [0.0, -3.182, 5.716]], "symbols": ["In", "N", "Ga", "N", "Ga", "N", "Ga", "N", "In", "N", "Ga", "N", "Ga", "N", "In", "N", "Ga", "N", "Ga", "N", "Ga", "N", "Ga", "N", "Ga", "N", "Ga", "N", "Ga", "N", "Ga", "N"], "positions_A": [[1.305, -0.0, 1.92], [3.43, -0.001, 1.929], [3.95, 1.596, 0.924], [0.519, 1.573, 0.819], [1.236, -1.576, 4.79], [3.187, -1.497, 4.851], [3.897, 0.0, 3.844], [0.591, 0.0, 3.893], [1.245, 3.182, 1.899], [3.355, 3.181, 1.801], [3.95, 4.766, 0.923], [0.518, 4.791, 0.819], [1.236, 1.576, 4.79], [3.187, 1.497, 4.851], [3.895, 3.182, 3.818], [0.616, 3.182, 3.905], [6.457, 0.0, 1.919], [8.404, 0.0, 1.939], [8.984, 1.582, 0.93], [5.893, 1.591, 0.918], [6.501, -1.58, 4.762], [8.419, -1.583, 4.771], [9.024, 0.001, 3.817], [5.846, -0.0, 3.806], [6.508, 3.181, 1.895], [8.449, 3.182, 1.926], [8.984, 4.782, 0.931], [5.894, 4.772, 0.918], [6.502, 1.58, 4.761], [8.419, 1.585, 4.771], [9.024, 3.183, 3.825], [6.003, 3.182, 3.786]]}}, "superlattice_before_relaxing": {"cell_A": [[10.362, 0.0, 0.0], [0.0, 6.364, 0.0], [0.0, 0.0, 22.419]], "symbols": ["In", "N", "Al", "N", "Al", "N", "Al", "N", "In", "N", "Al", "N", "Al", "N", "In", "N", "Al", "N", "Al", "N", "Al", "N", "Al", "N", "Al", "N", "Al", "N", "Al", "N", "Al", "N", "In", "N", "Al", "N", "Al", "N", "Al", "N", "In", "N", "Al", "N", "Al", "N", "In", "N", "Al", "N", "Al", "N", "Al", "N", "Al", "N", "Al", "N", "Al", "N", "Al", "N", "Al", "N", "In", "N", "Ga", "N", "Ga", "N", "Ga", "N", "In", "N", "Ga", "N", "Ga", "N", "In", "N", "Ga", "N", "Ga", "N", "Ga", "N", "Ga", "N", "Ga", "N", "Ga", "N", "Ga", "N", "Ga", "N", "In", "N", "Ga", "N", "Ga", "N", "Ga", "N", "In", "N", "Ga", "N", "Ga", "N", "In", "N", "Ga", "N", "Ga", "N", "Ga", "N", "Ga", "N", "Ga", "N", "Ga", "N", "Ga", "N", "Ga", "N"], "positions_A": [[1.328, 6.364, 1.825], [3.49, 0.0, 1.828], [3.978, 1.603, 0.889], [0.466, 1.575, 0.777], [1.21, 4.791, 4.594], [3.155, 4.902, 4.664], [3.906, 0.0, 3.705], [0.558, 0.0, 3.787], [1.275, 3.182, 1.809], [3.412, 3.182, 1.688], [3.978, 4.761, 0.889], [0.467, 4.789, 0.777], [1.21, 1.573, 4.594], [3.155, 1.462, 4.664], [3.928, 3.182, 3.711], [0.587, 3.182, 3.804], [6.457, 0.0, 1.836], [8.383, 0.0, 1.844], [8.971, 1.584, 0.902], [5.898, 1.594, 0.894], [6.527, 4.788, 4.572], [8.409, 4.785, 4.567], [9.015, 0.0, 3.674], [5.844, 0.0, 3.684], [6.52, 3.182, 1.812], [8.43, 3.182, 1.83], [8.971, 4.78, 0.902], [5.898, 4.77, 0.894], [6.527, 1.576, 4.572], [8.409, 1.579, 4.567], [9.007, 3.182, 3.682], [6.061, 3.182, 3.664], [1.328, 3.182, 7.319], [3.49, 3.182, 7.321], [3.978, 4.785, 6.382], [0.466, 4.757, 6.271], [1.21, 1.609, 10.088], [3.155, 1.72, 10.158], [3.906, 3.182, 9.199], [0.558, 3.182, 9.281], [1.275, 6.364, 7.303], [3.412, 0.0, 7.181], [3.978, 1.579, 6.382], [0.467, 1.607, 6.271], [1.21, 4.755, 10.088], [3.155, 4.644, 10.158], [3.928, 0.0, 9.204], [0.587, 0.0, 9.297], [6.457, 3.182, 7.33], [8.383, 3.182, 7.338], [8.971, 4.766, 6.396], [5.898, 4.776, 6.388], [6.527, 1.606, 10.066], [8.409, 1.603, 10.06], [9.015, 3.182, 9.167], [5.844, 3.182, 9.177], [6.52, 0.0, 7.306], [8.43, 0.0, 7.324], [8.971, 1.598, 6.396], [5.898, 1.588, 6.388], [6.527, 4.758, 10.066], [8.409, 4.761, 10.06], [9.007, 0.0, 9.176], [6.061, 0.0, 9.158], [1.305, 6.364, 12.907], [3.43, 6.363, 12.917], [3.95, 1.596, 11.911], [0.519, 1.573, 11.806], [1.236, 4.788, 15.777], [3.187, 4.867, 15.838], [3.897, 0.0, 14.831], [0.591, 0.0, 14.88], [1.245, 3.182, 12.886], [3.355, 3.181, 12.789], [3.95, 4.766, 11.911], [0.518, 4.791, 11.806], [1.236, 1.576, 15.777], [3.187, 1.497, 15.838], [3.895, 3.182, 14.805], [0.616, 3.182, 14.893], [6.457, 0.0, 12.907], [8.404, 0.0, 12.926], [8.984, 1.582, 11.918], [5.893, 1.591, 11.906], [6.501, 4.784, 15.749], [8.419, 4.781, 15.759], [9.024, 0.001, 14.805], [5.846, 6.364, 14.793], [6.508, 3.181, 12.883], [8.449, 3.182, 12.914], [8.984, 4.782, 11.918], [5.894, 4.772, 11.906], [6.502, 1.58, 15.749], [8.419, 1.585, 15.759], [9.024, 3.183, 14.813], [6.003, 3.182, 14.774], [1.305, 3.182, 18.623], [3.43, 3.181, 18.632], [3.95, 4.778, 17.627], [0.519, 4.755, 17.522], [1.236, 1.606, 21.493], [3.187, 1.685, 21.554], [3.897, 3.182, 20.547], [0.591, 3.182, 20.596], [1.245, 0.0, 18.602], [3.355, 6.363, 18.504], [3.95, 1.584, 17.627], [0.518, 1.609, 17.522], [1.236, 4.758, 21.493], [3.187, 4.679, 21.554], [3.895, 6.364, 20.521], [0.616, 0.0, 20.609], [6.457, 3.182, 18.622], [8.404, 3.182, 18.642], [8.984, 4.764, 17.634], [5.893, 4.773, 17.621], [6.501, 1.602, 21.465], [8.419, 1.599, 21.474], [9.024, 3.183, 20.52], [5.846, 3.182, 20.509], [6.508, 6.363, 18.599], [8.449, 6.364, 18.629], [8.984, 1.6, 17.634], [5.894, 1.59, 17.621], [6.502, 4.762, 21.464], [8.419, 4.767, 21.474], [9.024, 0.001, 20.528], [6.003, 0.0, 20.489]]}, "superlattice_after_relaxing": {"cell_A": [[10.362, 0.0, 0.0], [0.0, 6.364, 0.0], [0.0, 0.0, 22.419]], "symbols": ["In", "N", "Al", "N", "Al", "N", "Al", "N", "In", "N", "Al", "N", "Al", "N", "In", "N", "Al", "N", "Al", "N", "Al", "N", "Al", "N", "Al", "N", "Al", "N", "Al", "N", "Al", "N", "In", "N", "Al", "N", "Al", "N", "Al", "N", "In", "N", "Al", "N", "Al", "N", "In", "N", "Al", "N", "Al", "N", "Al", "N", "Al", "N", "Al", "N", "Al", "N", "Al", "N", "Al", "N", "In", "N", "Ga", "N", "Ga", "N", "Ga", "N", "In", "N", "Ga", "N", "Ga", "N", "In", "N", "Ga", "N", "Ga", "N", "Ga", "N", "Ga", "N", "Ga", "N", "Ga", "N", "Ga", "N", "Ga", "N", "In", "N", "Ga", "N", "Ga", "N", "Ga", "N", "In", "N", "Ga", "N", "Ga", "N", "In", "N", "Ga", "N", "Ga", "N", "Ga", "N", "Ga", "N", "Ga", "N", "Ga", "N", "Ga", "N", "Ga", "N"], "positions_A": [[1.329, 6.364, 1.834], [3.484, -0.0, 1.836], [3.983, 1.596, 0.893], [0.457, 1.572, 0.788], [1.202, 4.791, 4.6], [3.147, 4.9, 4.662], [3.899, 0.0, 3.71], [0.55, 0.0, 3.794], [1.273, 3.182, 1.812], [3.403, 3.182, 1.675], [3.983, 4.768, 0.893], [0.457, 4.792, 0.788], [1.203, 1.573, 4.6], [3.147, 1.464, 4.662], [3.918, 3.182, 3.702], [0.58, 3.182, 3.808], [6.458, 0.0, 1.852], [8.379, -0.0, 1.847], [8.968, 1.582, 0.907], [5.887, 1.594, 0.935], [6.517, 4.787, 4.578], [8.401, 4.784, 4.567], [9.009, 0.0, 3.678], [5.837, 0.0, 3.693], [6.522, 3.182, 1.825], [8.428, 3.182, 1.83], [8.968, 4.782, 0.907], [5.887, 4.77, 0.935], [6.517, 1.577, 4.578], [8.401, 1.58, 4.567], [9.001, 3.182, 3.685], [6.053, 3.182, 3.672], [1.317, 3.182, 7.329], [3.48, 3.182, 7.314], [3.967, 4.785, 6.379], [0.459, 4.757, 6.278], [1.202, 1.61, 10.097], [3.128, 1.726, 10.119], [3.901, 3.182, 9.186], [0.539, 3.182, 9.293], [1.267, 6.364, 7.314], [3.403, -0.0, 7.176], [3.967, 1.579, 6.379], [0.459, 1.607, 6.278], [1.202, 4.754, 10.097], [3.128, 4.638, 10.119], [3.92, 0.0, 9.201], [0.57, 0.0, 9.311], [6.446, 3.182, 7.329], [8.372, 3.182, 7.333], [8.963, 4.766, 6.395], [5.887, 4.776, 6.391], [6.517, 1.606, 10.062], [8.394, 1.603, 10.032], [9.007, 3.182, 9.157], [5.833, 3.182, 9.177], [6.508, 0.0, 7.306], [8.418, 0.0, 7.32], [8.963, 1.598, 6.395], [5.887, 1.588, 6.391], [6.517, 4.758, 10.062], [8.394, 4.761, 10.032], [9.0, 0.0, 9.167], [6.049, 0.0, 9.158], [1.306, 6.364, 12.9], [3.437, 6.364, 12.908], [3.948, 1.603, 11.906], [0.531, 1.576, 11.798], [1.242, 4.788, 15.772], [3.194, 4.869, 15.84], [3.904, 0.0, 14.827], [0.599, -0.0, 14.875], [1.251, 3.182, 12.884], [3.366, 3.182, 12.798], [3.948, 4.761, 11.906], [0.531, 4.788, 11.798], [1.242, 1.576, 15.772], [3.194, 1.495, 15.84], [3.904, 3.182, 14.811], [0.623, 3.182, 14.889], [6.457, 0.0, 12.89], [8.408, 0.0, 12.923], [8.99, 1.584, 11.914], [5.905, 1.591, 11.868], [6.509, 4.784, 15.742], [8.427, 4.78, 15.759], [9.031, 0.0, 14.801], [5.852, 6.364, 14.783], [6.506, 3.182, 12.869], [8.451, 3.182, 12.913], [8.99, 4.78, 11.914], [5.905, 4.773, 11.868], [6.509, 1.58, 15.742], [8.427, 1.584, 15.759], [9.029, 3.182, 14.811], [6.01, 3.182, 14.764], [1.315, 3.182, 18.615], [3.44, 3.182, 18.641], [3.96, 4.778, 17.629], [0.526, 4.755, 17.517], [1.246, 1.604, 21.485], [3.214, 1.678, 21.588], [3.901, 3.182, 20.561], [0.609, 3.182, 20.588], [1.256, -0.0, 18.593], [3.366, 6.364, 18.509], [3.96, 1.586, 17.63], [0.526, 1.609, 17.517], [1.246, 4.76, 21.485], [3.214, 4.685, 21.588], [3.901, 6.364, 20.524], [0.633, -0.0, 20.598], [6.466, 3.182, 18.624], [8.414, 3.182, 18.648], [8.991, 4.764, 17.636], [5.903, 4.773, 17.618], [6.512, 1.601, 21.466], [8.434, 1.598, 21.5], [9.034, 3.182, 20.532], [5.854, 3.182, 20.51], [6.519, 6.364, 18.597], [8.46, 6.364, 18.635], [8.991, 1.6, 17.636], [5.903, 1.591, 17.618], [6.512, 4.763, 21.466], [8.434, 4.766, 21.5], [9.032, -0.0, 20.539], [6.013, -0.0, 20.489]]}, "run_times": ["r²SCAN+rVV10 relaxation of the 32-atom cell in our DFT code, 2 runs (32 atoms): 14 to 20 s each on 16 vCPUs (AMD EPYC, Intel Xeon).", "HSE06 levels of the 32-atom cell in our DFT code, 2 runs (32 atoms): 29 to 41 s each on 16 vCPUs (AMD EPYC, Intel Xeon).", "r²SCAN+rVV10 relaxation of a random cell of 256 atoms in our DFT code, 18 runs (256 atoms): 93 to 431 s each on 32 vCPUs (AMD EPYC, Intel Xeon).", "HSE06 levels of a random cell of 256 atoms in our DFT code, 6 runs (256 atoms): 80 to 295 s each on 32 vCPUs (AMD EPYC, Intel Xeon).", "HSE06 levels of a random cell of 256 atoms in our DFT code, 6 runs (256 atoms): 13 to 19 s each on one H100.", "HSE06 levels of a random cell of 256 atoms in our DFT code, 6 runs (256 atoms): 13 to 18 s each on one H200."]}